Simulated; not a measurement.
{"step": "CN* → C* + N*", "face": "δ-Ni₂Si(100)", "about": "Part of a network of reactions for the thermal atomic layer deposition of Ni2Si on itself. The slab was cut from the crystal at rev-vdW-DF2's lattice (a = 5.016, b = 3.715, c = 7.040 Å), and is 6.9 Å thick, with its lowest 44% of atoms held and Ni outermost. In rev-vdW-DF2 it had the lowest surface energy, by only 1 to 3%, of 57 endings of 9 low-index faces that aren't polar, each in its smallest cell, at chemical potentials midway between those of the film's equilibria with its two neighbouring solids. In rev-vdW-DF2's tests of this slab with Cl, CO and an adatom, a finer k-mesh than the energies' moved an energy of adsorption by up to 0.007 eV (0.5%), a wider cell (where the site was the same) by 0.009 eV (0.7%), and more held layers by 0.07 eV (5.0%), where the percentages are of those energies' mean size. The film is taken to be this form of the crystal, though it may grow in another, or be amorphous.", "method": "Plane-wave PAW DFT in our DFT code. rev-vdW-DF2 made the structures and vibrations, from starts that learned potentials proposed, and r²SCAN+rVV10, optB88-vdW and RPBE are single points on those structures. optB88-vdW is close kin to rev-vdW-DF2, so their agreement shows little, and RPBE has no dispersion, so it binds large fragments too weakly. A star marks what is adsorbed. Each fragment is alone in its cell on a clean face, where a film that grows is crowded and rough. Energies are electronic, with no zero-point energy unless they say so. The slab is Ni48Si24, with its lowest 32 atoms held, in a cell of 1.05 nm² by 22.5 Å, with a dipole correction. Its k-mesh is 2×2 shifted for structures and 3×3 for energies, which are extrapolated from a Gaussian smearing of 0.2 eV. Each energy had a search for lower electronic states. rev-vdW-DF2's also tested for a magnet, and the other methods have spin only where it found one. Wavenumbers are with the slab held still, so by the reduced mass the stretch of a bond to one of its atoms is too low, by up to about half where that atom is much the lighter. Reactants and products are each at their lowest found, and apart, from runs that aren't among those timed here. Atoms count as bonded within 1.22 times the sum of their covalent radii plus 0.1 Å, and hollows of different stacking aren't told apart.", "search": "The learned potential PET-MAD began 18 scans and 40 guesses with the bonds half made, and refined the lowest, which it also tried at 24 other places. Another learned potential climbed from 32 copies of the lowest tops. DFT tried 3 of the lowest paths, and a lower one may exist. Moves between sites and conformers are taken to be faster than the step. One calculator jumped between all these structures, which is the likely cause of any warning on its trajectory's energy.", "known_errors": ["Against 15 barriers of small molecules on Ru, Rh, Ir and NiAl, derived from measurements (three are those of functionals that match molecular beams, one of them RPBE), the mean absolute error was 0.41 eV (46% of the mean size) in rev-vdW-DF2, 0.50 (55%) in r²SCAN+rVV10, 0.35 (39%) in optB88-vdW and 0.16 (18%) in RPBE. On average rev-vdW-DF2 put the 7 from the gas 0.56 eV (77%) too low, the 5 splittings on the surface 0.29 eV (31%) too low and the 3 recombinations 0.28 eV (22%) too high. In rev-vdW-DF2, 29 differences between them of over 0.2 eV (0.87 on average) were 58% off, and 86% had the right sign. So rev-vdW-DF2 missed our pass mark (0.2 eV and 25%, with differences under 50% off and 85% right in sign). RPBE met it. Trends between faces are barely tested. No measured case had a halogen, a precursor or a large ligand, or was on Mo or a silicide.", "A random 162 steps were searched again on PET-MAD alone, about three times as hard and from another seed. In rev-vdW-DF2 its top was over 0.1 eV lower (about 14% of a typical barrier) in 24, and that much higher in 11. Only 10 of the lower ones were converged saddles that lead to the products, and those were at most 0.5 eV lower.", "As a test of the program alone, VASP made r²SCAN+rVV10 single points on the same structures for 1099 steps of smaller fragments without spin. Its barriers differed from our DFT code's by a mean 0.004 eV (0.6% of their mean size), and by at most 0.03."], "outcome": "The top is a saddle that was converged on DFT's forces, with a negative curvature along its mode. DFT relaxations from its two sides gave the structures before and after it. Those could stop at 0.05 eV/Å, so either may be a shelf and no true minimum.", "top_above_the_reactants_eV": {"rev-vdW-DF2": 2.83, "r²SCAN+rVV10": 2.89, "optB88-vdW": 2.81, "RPBE": 3.05, "range": "0.24 eV, 8% of their mean size (0.08 eV without RPBE)"}, "reaction_energy_eV": {"rev-vdW-DF2": 1.45, "r²SCAN+rVV10": 1.34, "optB88-vdW": 1.59, "RPBE": 1.73, "range": "0.39 eV, 26% of their mean size (0.25 eV without RPBE)", "signs": "agree"}, "rates": {"about": "By transition-state theory, at kT/h over the highest in free energy of the top and the two sides, with no tunnelling, diffusion or count of equivalent paths. Where two fragments meet, a constant is per site, and is to be multiplied by both coverages. The adsorbate's atoms vibrate harmonically on a rigid slab, with imaginary modes and those under 50 cm⁻¹ raised to that, which understates the entropy of what is loosely bound.", "°C": [200, 300, 400], "forward": {"rev-vdW-DF2_zero_point_change_to_the_top_eV": -0.05, "rev-vdW-DF2_prefactor_over_the_top_at_300_°C_per_s": "1.8e+12", "log10_rate_constant_per_s": {"rev-vdW-DF2": [-17.4, -12.2, -8.5], "r²SCAN+rVV10": [-18.0, -12.7, -9.0], "optB88-vdW": [-17.2, -12.0, -8.4], "RPBE": [-19.6, -14.1, -10.2], "range": [2.4, 2.1, 1.8], "range_without_RPBE": [0.8, 0.7, 0.6]}}, "backward": {"rev-vdW-DF2_zero_point_change_to_the_top_eV": -0.02, "rev-vdW-DF2_prefactor_over_the_top_at_300_°C_per_s": "7.2e+12", "log10_rate_constant_per_s": {"rev-vdW-DF2": [-1.7, 0.9, 2.7], "r²SCAN+rVV10": [-3.5, -0.6, 1.4], "optB88-vdW": [0.0, 2.3, 3.9], "RPBE": [-0.9, 1.5, 3.2], "range": [3.5, 2.9, 2.5], "range_without_RPBE": [3.5, 2.9, 2.5]}}}, "in_rev-vdW-DF2": {"apart": {"CN*": "C to 1 Ni; N to 1 Ni", "C*": "C to 3 Ni and 1 Si", "N*": "N to 3 Ni and 1 Si"}, "along_the_path": {"before": {"eV_against_the_top_on_the_structures_mesh": -1.31, "parting_C1–N2_Å": 1.27, "bonded": "C to 3 Ni and 1 Si; N to 1 Ni and 1 Si"}, "top": {"eV_against_the_top_on_the_structures_mesh": 0.0, "parting_C1–N2_Å": 1.94, "bonded": "C to 3 Ni and 1 Si; N to 2 Ni and 1 Si"}, "after": {"eV_against_the_top_on_the_structures_mesh": -0.31, "parting_C1–N2_Å": 2.57, "bonded": "C to 3 Ni and 1 Si; N to 2 Ni and 1 Si"}}, "at_the_top": {"bonds_to_the_slab_Å": {"C1–Ni(s)": [1.82, 1.83, 1.88], "C1–Si(s)": [2.06], "N2–Si(s)": [1.72], "N2–Ni(s)": [1.91, 1.93]}, "bader_charge_e": -1.99, "bader_charges_e": {"C1": -0.69, "N2": -1.3}, "work_function_eV": {"clean": 4.95, "with_it": 5.12}, "d_band_centre_of_the_bonded_atoms_when_clean_eV": -1.55, "largest_move_of_a_slab_atom_Å": 1.14, "wavenumbers_cm-1": "152i 310 388 453 649 691", "structure_Å": "C1 0.00 0.00 0.31; N2 1.80 0.40 0.91; Ni(s) -0.73 -0.72 -1.27; Si(s) 1.08 1.75 0.14; Ni(s) -1.27 1.27 0.01; Ni(s) 1.28 -1.30 0.15; Ni(s) 3.03 0.54 -0.54"}}, "notes_on_the_results": {"doubts": ["The top moves an atom of the slab by 1.14 Å, so it doesn't simply lie on the face as that was cut."]}, "run_times": ["a search for a fragment's poses with the learned potential PET-MAD (74 atoms): 157 s on 16 vCPUs (AMD EPYC).", "a search for a step's saddles with the learned potential PET-MAD (74 atoms): 241 s on 16 vCPUs (AMD EPYC).", "rev-vdW-DF2 search for a saddle and its ends in our DFT code, with the learned potential PET-MAD choosing the steps, 2 runs (74 atoms): 602 to 1,291 s each on 16 vCPUs (AMD EPYC, Intel Xeon).", "rev-vdW-DF2 relaxation of a slab in our DFT code (72 atoms): 23 s on 16 vCPUs (AMD EPYC).", "rev-vdW-DF2 single point on a slab in our DFT code, with a search for lower electronic states, 3 runs (72 to 74 atoms): 21 to 200 s each on 16 vCPUs (AMD EPYC).", "r²SCAN+rVV10 single point on a slab in our DFT code, with a search for lower electronic states, 2 runs (72 to 74 atoms): 89 to 177 s each on 16 vCPUs (AMD EPYC, Intel Xeon).", "optB88-vdW single point on a slab in our DFT code, with a search for lower electronic states, 2 runs (72 to 74 atoms): 32 to 46 s each on 16 vCPUs (AMD EPYC).", "RPBE single point on a slab in our DFT code, with a search for lower electronic states, 2 runs (72 to 74 atoms): 26 to 49 s each on 16 vCPUs (AMD EPYC, Intel Xeon).", "searches for saddles and their ends with a learned potential, and not DFT (74 atoms): 8 s on one shared H100.", "rev-vdW-DF2 force constants of an adsorbate by finite differences in our DFT code (74 atoms): 118 s on 16 vCPUs (AMD EPYC)."]}